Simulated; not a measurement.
{"formula": "Na3Li(SO4)2·6H2O", "space_group": "R3c", "property": "the elastic constants, and the bulk, shear and Young's moduli", "method": {"name": "small strains, starting from the crystal as relaxed in revPBE", "program": "our DFT code", "run_in": "revPBE", "as_run": ["Our DFT code strained the relaxed crystal, in revPBE."], "in_general": "The cell is strained slightly along each independent direction, its atoms are relaxed, and the elastic constants are read from the stresses, in the ground state's own method and magnetic order. The moduli are Hill's means for a dense polycrystal at 0 K. They say how a perfect crystal gives at first, and nothing of when it yields or breaks. Our DFT code, VASP or ABINIT gives the forces and stresses, and our own scripts fit the constants to them. Outside our DFT code they also relax the atoms, and they correct VASP's stress for its cutoff."}, "notes": ["Our DFT code strained the relaxed crystal, in revPBE."], "structure": {"cell": {"a": 8.739, "c": 31.452}, "sites": [["Na", "18b", 0.0232, 0.2685, 0], ["Li", "6a", 0, 0, 0.2559], ["H", "18b", -0.011, 0.3152, 0.8751], ["H", "18b", 0.0433, 0.4343, 0.4555], ["H", "18b", 0.1081, 0.3385, 0.4245], ["H", "18b", 0.15, 0.4637, 0.2376], ["S", "6a", 0, 0, 0.1462], ["S", "6a", 0, 0, 0.4005], ["O", "6a", 0, 0, 0.1932], ["O", "6a", 0, 0, 0.4481], ["O", "18b", 0.0674, 0.1853, 0.384], ["O", "18b", 0.1185, 0.435, 0.2074], ["O", "18b", 0.1497, 0.4312, 0.4468], ["O", "18b", 0.1932, 0.4888, 0.2961]], "relaxed_in": "revPBE", "starting_structure": "a calculated one from the Open Quantum Materials Database"}, "values": {"bulk_modulus_in_GPa": 22, "shear_modulus_in_GPa": 12, "Young's_modulus_in_GPa": 30}, "notes_on_the_results": {"notes": ["Elastic constants in GPa (atoms relaxed under strains of about 1%, x along a and y in the plane of a and b): C₁₁ = 39.2, C₁₂ = 16.3, C₁₃ = 12.1, C₃₃ = 42.0, C₄₄ = 10.8, C₁₄ = −0.6.", "A polycrystal, by Hill's mean: bulk modulus 22.4 GPa, shear modulus 11.8 GPa, Young's modulus 30.1 GPa, Poisson's ratio 0.28."]}, "run_times": {"this_calculation": ["Our DFT code, revPBE relaxation in a fixed cell for the elastic constants, 5 runs (64 atoms, 36 k-points): from 9 s (1 step) to 2.6 min (6 steps) on 16 vCPUs, summing to 6.4 min."]}}